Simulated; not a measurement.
{"formula": "WCo3", "space_group": "P6_3/mmc", "property": "dilute substitutional solute", "of": {"solute": "Al"}, "method": {"name": "r²SCAN supercell, relaxed in a fixed cell and corrected for its strain", "program": "dft", "known_error": "In pure non-magnetic metals, plain r²SCAN missed 22 measured heats of solution by 0.13 eV on average and up to 0.5, 32 changes of volume by 0.6 Å³ and up to 3.8, with transition metals' the worst, and 18 bindings with a vacancy by 0.07 eV and up to 0.2, and all three heats at saturation were 0.3 to 0.7 eV too high; no compound was checked; no magnet was checked in this functional."}, "notes": ["One atom of Al took the place of one of Co or W in an antiferromagnetic supercell of 64 atoms that repeats every 9.7 Å, and the atoms were relaxed in the fixed cell. Each of three unlike sites was calculated.", "The values leave out spin–orbit coupling.", "The remaining notes are on the crystal's structure and ground state.", "r²SCAN puts the magnetic metals Cr, Fe and Co too low in energy beside many of their compounds, so one that has been made can seem unstable, most of all where that element is among its competing phases.", "A non-collinear magnetic order, of which none was calculated, may be lower.", "r²SCAN can give a metal moments that are too large, or that the real one lacks, and can choose the wrong order."], "caution": "The crystal's structure or ground state is in some doubt; see the notes after the results.", "structure": {"cell": {"a": 5.071, "c": 4.131}, "sites": [["W", "2c", "1/3", "2/3", 0.25], ["Co", "6h", 0.8373, 0.6746, 0.25]], "relaxed_in": "r²SCAN", "starting_structure": "a measured one from the Crystallography Open Database"}, "values": {"replaces": "Co", "heat_of_solution_from_its_element_eV": -0.34, "chemical_potential_of_the_replaced_atom_for_that_heat_from_its_element_eV": 0.0, "heat_of_solution_at_saturation_eV": 0.73, "change_of_volume_Å3_per_solute_atom": 2.7}, "ground_state": {"method": "r²SCAN", "program": "dft", "energy_above_hull_meV_per_atom": 88, "magnetic_order": "antiferromagnetic"}, "notes_on_the_results": {"notes": ["Its heat of solution on Co is −0.34 eV, counted from fcc Al (space group Fm-3m), so dissolving it gives off heat. By these energies the host lies above a mixture of other phases, and so can't grow in equilibrium. The conditions that those would set stand in for its growth, with a chemical potential, counted from the element at 0 K, of 0.00 eV for Co. The heat would be −0.32 eV on W and −0.32 eV on Co. At saturation the heat on Co is 0.73 eV, with chemical potentials, counted from the elements at 0 K, of −1.07 eV for Al and 0.00 eV for Co, in equilibrium with elemental Co and solid CoAl from the Materials Project. The higher the heat at saturation, the less dissolves. The host lies 88 meV per atom above its competing phases of other formulas, and is taken as level with them for the chemical potentials, which is a convention: setting them by the host and some of those phases could move a heat by many times that much.", "With the Al on Co, relaxing moves the nearest atoms: 8 Co by between 0.05 Å inwards and 0.07 Å outwards; 4 W by 0.09 Å outwards. The Al ends 0.13 Å off the site, and as nearest neighbours has 8 Co at 2.42 to 2.65 Å and 4 W at 2.64 to 2.71 Å. By the cell's stress and the host's bulk modulus, each atom of Al would swell the crystal by 2.7 Å³, or 24% of a mean atom's volume. The Al itself has next to no moment. The cell has a net moment of 1.75 μB.", "On W the Al would change the volume by −0.6 Å³, and has 12 Co at 2.55 Å. On Co it would change the volume by +3.0 Å³, and has 8 Co at 2.42 to 2.67 Å and 4 W at 2.62 to 2.72 Å.", "No site between the atoms was calculated. Each cell was relaxed again after the Al had been pushed 0.3 Å off its place, so that no symmetry could hold it. That gained no more than 0.02 eV. A lower form may still have been missed. Zero-point motion and the entropy of vibrations are left out.", "The remaining notes are on the crystal's structure and ground state.", "In its magnetic order, a distortion strains the crystal by up to 0.6% and shifts atoms by up to 0.01 Å, which is averaged out in the structure that is given."]}, "run_times": {"this_property": ["Choice of a supercell: 3 s on 16 vCPUs (AMD EPYC).", "r²SCAN single point, 3 runs (16 atoms, 864 k-points, spin-polarised): 26 to 31 s each on 16 vCPUs (AMD EPYC), summing to 86 s.", "r²SCAN single point, 3 runs (64 atoms, 6×6×6 k-mesh, spin-polarised): 5.9 to 8.4 min each on 32 vCPUs (AMD EPYC), summing to 20 min.", "r²SCAN relaxation in a fixed cell, 9 runs (64 atoms, 3×3×3 k-mesh, spin-polarised): from 2.5 min (4 steps) to 6.3 min (6 steps) on 16 vCPUs (AMD EPYC), summing to 36 min.", "Together these used 21 vCPU-hours.", "Its runs, timed or not, include those on the perfect crystal, but not any shared ones behind its elements' energies and its competing phases."]}}